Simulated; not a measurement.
{"property": "capture of carriers at a defect's level", "host": "monoclinic HfO₂", "formula": "HfO2", "space_group": "P2_1/c", "defect": "Si on a site of Hf next to Sr on a site of Hf", "symbol": "Si_Hf–Sr_Hf", "level": "(-2/-3)", "series": ["Capture at the levels of Si_Hf–Sr_Hf in monoclinic HfO₂", "Capture at the (-2/-3) level of Si_Hf in monoclinic HfO₂, alone and with a neighbouring defect", "Capture at the (-2/-3) level of Sr_Hf in monoclinic HfO₂, alone and with a neighbouring defect"], "method": "Every value is calculated by DFT, and not measured, in our plane-wave PAW DFT code. Each is under its method's name: the screened hybrid HSE06; DD-r²SCAN, which is r²SCAN with a share of 1/ε∞ = 0.22 of unscreened exact exchange; the middle-range hybrid HISS; or plain r²SCAN, whose gap is too narrow. The cell has 144 sites, on r²SCAN's lattice, with one mean-value k-point and smooth cutoffs centred on 510 eV (HSE06 and HISS) and 540 eV (DD-r²SCAN and r²SCAN). Each charge's start came from a search of many sites, shapes and spins in r²SCAN and HSE06, on an earlier build. HSE06 relaxed those starts. To find two states that a downhill path joins, one charge's structure is then given the other charge and relaxed. Each method relaxed both states at those spins, and followed each along the line through the minima, with closed shells kept unpolarised. Lower electronic states were searched for at both minima's structures, and not at the other points. The points take a looser SCF tolerance than the default, which moved a test's energy by under 0.2 meV. Where the carrier leaves its orbital on the defect, the difference of the two curves is extended as a straight line. Levels have Kumagai and Oba's correction (Phys. Rev. B 89, 195205), and count from that method's own band edges. The ions beyond the cell are added, as a second vibration that a point charge displaces, to the relaxation energies, Huang–Rhys factors, light, barriers and cross-sections. Cross-sections follow Alkauskas, Yan and Van de Walle (Phys. Rev. B 90, 075202), on each method's anharmonic curves. All take HSE06's electron–phonon coupling with the bands within 26 meV of the edge, uncorrected for the cell's charge, and a point charge's Sommerfeld factor at HSE06's harmonic mean mass. That analysis is by our own code. There is no spin–orbit coupling, dispersion term, vibrational entropy or narrowing of the gap by vibrations.", "lab_check": {"result": "This kind missed most of the marks that were set before it was compared with measurements. Only its levels passed. The figures are HSE06's, mostly for Si, Ge and GaN, and no gate oxide or silicon nitride was checked.", "levels": "Passed in HSE06 and DD-r²SCAN, and missed in the other two. 55 of 57 were found, and missed by 0.13 eV on average (10% of the gap), and by up to 0.67. DD-r²SCAN's missed by 0.13, HISS's by 0.18 and r²SCAN's by 0.28. Differences within a host missed by 0.14 eV, which is 90% of their mean size, though those over 0.2 eV had the right sign in 93% of pairs. The only three in oxides (Ga₂O₃ and ZnO) were all about 0.4 eV too shallow (34 to 71% of their depth). HSE06's gaps of GaN and AlN are 8% too narrow, and the other hybrids' 5 to 16% too wide. Oxides' gaps may be further off.", "relaxation_energies": "Missed. 20 were too large by 0.17 eV on average (53% of the measured mean), as an offset and not a factor, and the other hybrids' were larger still. In GaN about 0.07 eV of that comes from how the measured ones are defined. Changes within a host were good to 28%, and those over 0.1 eV had the right sign in 96% of pairs. Ten phonon energies were 37% too low, largely as they leave out the ions beyond the cell.", "light": "Missed. All 16 energies were too low, by 0.45 eV on average (17%; DD-r²SCAN's missed by 12% and HISS's by 11%) and by up to 1.3 in ZnO, though changes over 0.2 eV within a host all had the right sign. Ten widths in GaN were within 11% on average, but their order was unreliable.", "cross_sections": "Missed badly. 30 of 44 got a value. The 16 that release under three times their relaxation energy were off by a median factor of 10, and by up to 10⁵. The other 14 were off by a median factor of about 6,000, and by up to 10¹⁰ or more, nearly all too low, as were all 7 at attractive centres.", "barriers": "Missed. The cross-sections' own had a value for only 11, which missed by 0.02 eV on average, or as much as their size. Of the 16 classical barriers on the curves, 8 were under 0.1 eV, and the rest were 0.12 to 2.3 eV. So a high barrier or a small cross-section here doesn't show that the real capture is slow."}, "known_error": "A random sample, of 69 levels of 25 defects, was repeated in HSE06 in a cell about twice as large, at one k-point. In gaps over 2 eV the levels moved by 0.3% of the gap on average, the relaxation energies by 1.5% of their mean and the barriers by 5% of theirs. In narrower gaps those were 1.3%, 7% and 27%, the last mostly in a few cases. Cross-sections typically moved under twofold, but at worst by over 10⁵ (in Ge). By the later, fuller set of those repeats, about one in nine distances between the minima, and one in seven Huang–Rhys factors, moved by 10% or more. Searching 26 crossings in all coordinates changed their barriers by about 20% of their mean, and lowered 5 by over 0.1 eV. In a small cell, VASP's HSE06 repeated 172 sums of the two relaxation energies to 0.3% of their mean in the wider gaps, and to 0.5% in the narrower. In one more it ended in another electronic state, and was 55% higher. A barrier that rests on an extended curve is rough. Searching 61 defects again, with three times the random moves, found a lower state at 7 of their 183 stable charges (4%).", "definitions": "Q is the mass-weighted distance along the straight line from the higher charge's minimum (x = 0) to the lower's (x = 1). A charge's relaxation energy is its energy at the other's structure above its own minimum. Its phonon energy is from the cell's curvature along Q about that minimum, and its Huang–Rhys factor counts the phonons in its relaxation. A barrier on the curves is the least classical energy at which the two states meet, with the carrier at its band's edge. Tunnelling or a crossing off the line can make a real activation energy far lower, and a repulsive centre's field adds to it. Marcus's is (released − λ)²/4λ, for the mean relaxation energy λ, where the two are within twofold. A capture is inverted if it releases more than the final charge's relaxation energy. Light's energies are vertical ones, between the level and that band's edge. They're given where they lie in the gap and both charges keep the carrier on the defect, and don't show that it glows. A width is at half height, for a Gaussian. It takes one vibration along the line for all those in the cell, and so is narrower than they would give wherever soft and stiff ones both take part. A cross-section is for direct capture by many phonons alone, into one final structure, and is the coefficient over √(3kT/m), with the density-of-states mass. It leaves out capture through excited or hydrogen-like states, other vibrations, Auger capture and light, so a real one can be far larger. The carrier is taken to be in its band, though many oxides trap holes by themselves. A host's atom between the sites, with an empty site beside it, has sometimes just swung aside by about 1 Å, with its bonds whole. A small v is a vacancy.", "notes_with_values_in_HSE06_unless_they_name_another_method": ["In this host HSE06 traps a hole with no defect, about 0.11 eV from its band's edge. So a defect binds one only by as much as its level is deeper than that.", "Some of these results are doubtful; see the notes after them."], "band_gap_eV": {"HSE06": 5.72, "DD-r²SCAN": 6.58, "HISS": 6.58, "r²SCAN": 4.59}, "level_above_valence_band_eV": {"HSE06": 5.51, "DD-r²SCAN": 5.93, "HISS": 6.19, "r²SCAN": 4.67}, "distance_between_the_minima_u½Å": {"HSE06": 5.81, "DD-r²SCAN": 5.96, "HISS": 5.93, "r²SCAN": 5.75}, "longest_move_of_an_atom_Å": {"HSE06": 0.69, "DD-r²SCAN": 0.71, "HISS": 0.72, "r²SCAN": 0.67}, "part_of_each_relaxation_energy_from_ions_beyond_the_cell_eV": 0.28, "states": [{"charge": -2, "net_spin_μB": 0, "structure_in_HSE06": "One Sr lies on a 7-fold site of Hf, with 7 O at 2.26 to 2.56 Å. One Si lies 0.55 Å from a 7-fold site of Hf, with 4 O at 1.61 to 1.71 Å. Those two atoms are 3.04 Å apart.", "relaxation_energy_eV": {"HSE06": 2.35, "DD-r²SCAN": 2.47, "HISS": 2.56, "r²SCAN": 2.22}, "phonon_energy_meV": {"HSE06": 48, "DD-r²SCAN": 50, "HISS": 51, "r²SCAN": 47}, "Huang_Rhys_factor": {"HSE06": 46.0, "DD-r²SCAN": 47.0, "HISS": 48.0, "r²SCAN": 45.0}}, {"charge": -3, "net_spin_μB": 1, "structure_in_HSE06": "One Sr lies on a 7-fold site of Hf, with 7 O at 2.26 to 2.45 Å. One Si lies 0.59 Å from a 7-fold site of Hf, with 3 O at 1.64 to 1.67 Å. Those two atoms are 2.97 Å apart.", "relaxation_is_a_rough_one_from_an_extended_curve_in": "HSE06, DD-r²SCAN, HISS and r²SCAN", "relaxation_energy_eV": {"HSE06": 2.19, "DD-r²SCAN": 2.14, "HISS": 2.67, "r²SCAN": 1.89}, "phonon_energy_meV": {"HSE06": 29, "DD-r²SCAN": 30, "HISS": 31, "r²SCAN": 28}, "Huang_Rhys_factor": {"HSE06": 69.0, "DD-r²SCAN": 65.0, "HISS": 80.0, "r²SCAN": 60.0}}], "electron_capture": {"reaction": "Si_Hf–Sr_Hf(-2) + e⁻ → Si_Hf–Sr_Hf(-3)", "centre": "repulsive", "energy_released_eV": {"HSE06": 0.2, "DD-r²SCAN": 0.65, "HISS": 0.39, "r²SCAN": -0.08}, "barrier_rests_on_an_extended_curve_in": "HSE06, DD-r²SCAN, HISS and r²SCAN", "Marcus's_barrier_eV": {"HSE06": 0.47, "DD-r²SCAN": 0.3, "HISS": 0.47, "r²SCAN": 0.56}, "absorbed_light_that_frees_the_carrier_eV": {"HSE06": 2.56, "DD-r²SCAN": 3.12, "HISS": 2.95, "r²SCAN": 2.13}, "direct_multiphonon_cross_section_at_300_K_cm²": {"HSE06": "under 1e-24", "DD-r²SCAN": "under 1e-24", "HISS": "under 1e-24", "r²SCAN": "under 1e-24"}, "in_HSE06": {"coupling_eV_per_u½Å": 0.032, "coupling_taken_at": "Si_Hf–Sr_Hf(-3)", "Sommerfeld_factor_at_300_K": 0.00016}}, "hole_capture": {"reaction": "Si_Hf–Sr_Hf(-3) + h⁺ → Si_Hf–Sr_Hf(-2)", "centre": "attractive", "energy_released_eV": {"HSE06": 5.51, "DD-r²SCAN": 5.93, "HISS": 6.19, "r²SCAN": 4.67}, "barrier_on_the_curves_eV": {"HSE06": "not found, as the level stops moving", "DD-r²SCAN": "not found, as the level stops moving", "HISS": "not found, as the level stops moving", "r²SCAN": "not found, as the level stops moving"}, "Marcus's_barrier_eV": {"HSE06": 1.15, "DD-r²SCAN": 1.43, "HISS": 1.22, "r²SCAN": 0.83}, "emitted_light_eV": {"HSE06": 3.16, "DD-r²SCAN": 3.46, "HISS": 3.63, "r²SCAN": 2.45}, "its_width_at_0_K_eV": {"HSE06": 0.45, "DD-r²SCAN": 0.44, "HISS": 0.45, "r²SCAN": 0.44}, "no_cross_section": "The curves give none."}, "agreement_between_methods": {"the_level_lies": {"in the gap's upper half": "HSE06, DD-r²SCAN and HISS", "outside the gap": "r²SCAN"}, "the_electron's_capture_is": {"not inverted": "HSE06, DD-r²SCAN, HISS and r²SCAN"}, "the_hole's_capture_is": {"inverted": "HSE06, DD-r²SCAN, HISS and r²SCAN"}, "range_of_λ_among_the_hybrids_as_percent_of_its_mean": 14}, "atoms_in_HSE06": {"orbital_that_takes_the_carrier": "By Löwdin's projections at x = 0.5 and one k-point, which can make like atoms differ, it has 48% on Si1 (mostly s), 8% on O4 (mostly p) and 5% on Hf1 (mostly d), and 4% on the half of the atoms that is furthest from the defect.", "bonds_and_near_distances_that_change_most_Å_from_-2_to_-3": ["O4–Si1 1.708 → 2.679", "Hf4–O4 2.677 → 2.093", "O4–Hf3 2.367 → 2.081", "O11–Sr1 3.142 → 3.424", "O4–Hf2 2.347 → 2.121", "Hf5–O12 2.233 → 2.118"], "columns": "atom | place at x = 0, in Å from the defect's middle | move to x = 1, in Å | moments at x = 0 and 1, in μB | Bader charges likewise", "nearest_atoms": ["Sr1 | 0.89 -0.10 1.23 | 0.14 -0.08 0.01 | 0.00 0.01 | 1.60 1.58", "Si1 | -0.89 0.10 -1.23 | 0.05 0.25 0.23 | 0.00 0.55 | 3.28 2.52", "O1 | 0.35 -0.90 -0.97 | -0.02 0.10 -0.02 | 0.00 0.05 | -1.55 -1.55", "O2 | -1.14 0.76 0.27 | 0.30 0.23 0.26 | 0.00 0.06 | -1.55 -1.55", "O3 | -0.20 1.46 -1.91 | 0.04 0.18 0.08 | 0.00 0.05 | -1.55 -1.54", "O4 | -1.91 -0.89 -2.18 | -0.20 -0.51 -0.41 | 0.00 0.05 | -1.57 -1.36", "O5 | -0.17 -1.97 1.93 | 0.01 -0.01 -0.02 | 0.00 0.00 | -1.35 -1.36", "O6 | 1.89 1.38 2.69 | -0.02 -0.02 0.03 | 0.00 0.00 | -1.40 -1.40", "O7 | 2.27 1.42 -0.12 | 0.02 0.02 0.00 | 0.00 0.00 | -1.40 -1.40", "O8 | 2.27 -1.37 2.90 | 0.02 -0.04 0.02 | 0.00 0.00 | -1.41 -1.41", "O9 | 2.73 -1.44 0.07 | 0.01 -0.02 -0.02 | 0.00 0.00 | -1.40 -1.41", "O10 | -2.66 1.43 -2.81 | 0.03 -0.09 -0.01 | 0.00 0.04 | -1.38 -1.38", "O11 | -0.97 1.47 3.22 | -0.05 0.10 0.13 | 0.00 0.00 | -1.39 -1.38", "Hf1 | -1.93 2.28 1.46 | 0.02 0.06 0.08 | 0.00 0.02 | 2.77 2.76", "Hf2 | -3.17 -0.17 -4.03 | 0.01 -0.09 -0.02 | 0.00 0.01 | 2.76 2.75", "Hf3 | -3.58 -2.36 -1.39 | 0.01 0.00 -0.08 | 0.00 0.01 | 2.77 2.77", "Hf4 | -0.90 -2.87 -3.66 | -0.10 0.06 0.02 | 0.00 0.01 | 2.74 2.76", "O12 | -2.50 -3.85 -2.67 | -0.04 -0.14 0.00 | 0.00 0.00 | -1.42 -1.41", "Hf5 | -3.19 -5.44 -4.08 | 0.00 0.00 0.01 | 0.00 0.00 | 2.76 2.75"]}, "curves_in_HSE06": {"columns": "x | Q in u½Å | the cell's energy in eV above its own minimum, of Si_Hf–Sr_Hf(-2) | of Si_Hf–Sr_Hf(-3). Brackets mark a point that the curve leaves out, as one charge's electrons are changing their state there or before it, and a dash one that wasn't obtained.", "points": ["-0.39 | -2.25 | 2.667 | (3.343)", "-0.31 | -1.80 | 1.454 | (2.134)", "-0.22 | -1.29 | 0.629 | (1.313)", "-0.16 | -0.94 | 0.297 | (0.983)", "0.00 | 0.00 | 0.000 | (0.688)", "0.17 | 0.97 | 0.171 | (0.840)", "0.33 | 1.94 | 0.524 | (0.914)", "0.50 | 2.91 | 0.922 | 0.642", "0.67 | 3.87 | 1.314 | 0.322", "0.83 | 4.84 | 1.689 | 0.088", "1.00 | 5.81 | 2.071 | 0.000", "1.21 | 7.06 | 2.651 | 0.175", "1.39 | 8.09 | 3.300 | 0.626", "1.57 | 9.12 | 4.210 | 1.423", "1.75 | 10.17 | 5.464 | 2.620"]}, "host_crystal": {"primitive_cell_Å": ["5.1136 0.0000 -0.0068", "0.0000 5.1816 0.0000", "-0.8647 0.0000 5.2237"], "supercell_matrix": [[-1, 2, -1], [1, 2, 1], [2, -1, -1]], "nearest_image_Å": 12.4, "means_over_directions_in_r²SCAN": {"optical_permittivity": 4.55, "static_permittivity": 17.6, "mean_longitudinal_optical_phonon_meV": 83}, "masses_of_one_band_and_valley_in_HSE06": {"electron": {"density_of_states": 1.6, "harmonic_mean": 1.3}, "hole": {"density_of_states": 3.1, "harmonic_mean": 2.7}}}, "notes_on_the_results": {"notes_with_values_in_HSE06_unless_they_name_another_method": ["This Si_Hf–Sr_Hf(-2) lies 0.03 eV above the lowest that was found at that charge. The level between the two charges' lowest states is at 5.54 eV from the valence band's edge.", "Si_Hf–Sr_Hf(-3) is never the lowest charge (a negative U), by at least 0.06 eV: -2 and -4 are equal at 5.48 eV from the valence band's edge.", "When the lowest Si_Hf–Sr_Hf(-2) was given an electron, it relaxed to a state 0.52 eV above the lowest Si_Hf–Sr_Hf(-3).", "In HSE06, DD-r²SCAN, HISS and r²SCAN the level stops moving along the line before it reaches the valence band. An excited state, which an extended curve may follow, or other motions could still take it there, so this doesn't show that holes are captured slowly.", "In HSE06, DD-r²SCAN, HISS and r²SCAN an atom moves by over 0.6 Å, so one straight vibration describes the change only roughly.", "In HISS the carrier changes its orbital on the defect between the minima. The curves keep to one orbital, so barriers beyond that change are less sure.", "In r²SCAN the level lies outside the gap, so one of the two charges would give up its carrier to a band."]}, "run_times": ["HSE06 relaxation and search for lower electronic states in our DFT code, 4 runs (144 atoms): 30 to 62 s each on one H100.", "HSE06 in our DFT code: both charges' relaxations, the points of both curves, and the searches for lower electronic states (144 atoms): 309 s on one H100.", "HSE06 relaxation of the perfect supercell, and band edges in the primitive cell, in our DFT code (144 atoms): 19 s on one H200.", "HSE06 electron–phonon couplings with the band edges in our DFT code (144 atoms): 111 s on one H100.", "DD-r²SCAN in our DFT code: both charges' relaxations, the points of both curves, and the searches for lower electronic states (144 atoms): 9,876 s on 32 vCPUs (Intel Xeon 6975P-C).", "DD-r²SCAN relaxation of the perfect supercell, and band edges in the primitive cell, in our DFT code (144 atoms): 17 s on one H200.", "HISS in our DFT code: both charges' relaxations, the points of both curves, and the searches for lower electronic states (144 atoms): 309 s on one H100.", "HISS relaxation of the perfect supercell, and band edges in the primitive cell, in our DFT code (144 atoms): 49 s on one H200.", "r²SCAN in our DFT code: both charges' relaxations, the points of both curves, and the searches for lower electronic states (144 atoms): 1,349 s on 32 vCPUs (AMD EPYC 9755).", "r²SCAN relaxation of the perfect supercell, and band edges in the primitive cell, in our DFT code (144 atoms): 20 s on 32 vCPUs (AMD EPYC)."]}